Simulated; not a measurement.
{"formula": "GaN", "space_group": "P6_3mc", "property": "a dopant's or impurity's charge states, levels and formation energy", "of": {"defect": "Cd on Ga's site"}, "series": ["Guests on Ga's site in GaN (P6_3mc)", "Cd on Ga's site in different crystals"], "results": {"r²SCAN": {"method": {"name": "r²SCAN supercell at one k-point, searched from several starting structures in PBEsol, corrected for its size, and set against HSE06's band edges, with the energies of the states that are stable or nearly so from a larger supercell of 140 atoms", "program": "VASP 6.6.1 for the supercells and the alignment of the band edges, and our DFT code for the host's permittivities, gap in HSE06 and competing phases, with our own scripts for the search, the relaxations and the size correction", "known_error": "As it's run here, 23 levels of single acceptors were 0.20 eV from measured ones on average, or 48% of their mean depth, and mostly too deep. It gave no value for 1 more, which may be the harder ones. The tests of the method as it's run here weren't blind: the calculation, and our rules for which values count, were refined after results on those cases had been seen, though nothing was fitted to them. With earlier builds and no larger supercell, a blind test missed our pass mark on 15 acceptors, whose depths were 0.20 eV from measured ones on average (75% of the mean depth), and mostly too large. Formation energies were checked only for 8 interstitial 3d metals in Si, and were 0.43 eV (16%) from measured ones on average, and mostly too low.", "formation_energies": "They are VASP's, all lowered by 0.12 eV, which is our DFT code's difference from it on single points at a charge of −1, each with its own elements. That is because VASP's PAW files here are lighter."}, "values": {"host_band_gap_in_HSE06_eV": 3.21, "stable_charges": [0, -1], "transition_levels": [{"charges": "0/-1", "above_valence_band_eV": 0.79, "below_conduction_band_eV": 2.42}], "formation_energy_with_fermi_level_at_valence_band_top_eV": {"0": 3.84, "-1": 4.64}, "formation_energy_with_fermi_level_in_mid_gap_eV": 3.03, "growth_for_these_energies": {"favours_the_defect": "most", "chemical_potentials_from_elements_at_0_K_eV": {"Cd": 0.0, "Ga": -0.27}, "in_equilibrium_with": ["elemental Cd", "N₂ gas at 1000 K and 1 bar"]}, "unpaired_electrons": {"0": 1, "-1": 0}}, "bader_charges": {"method": "Bader's partition of r²SCAN's density in our DFT code, on VASP's structures and spins, in units of e. They are usually much smaller than formal charges.", "by_the_cell's_charge": {"0": {"guest": 1.03, "atom_that_it_replaces": 1.67, "nearest_neighbours": [{"element": "N", "count": 4, "mean_charge": -1.57, "in_the_perfect_crystal": -1.67}]}, "−1": {"guest": 0.99, "atom_that_it_replaces": 1.67, "nearest_neighbours": [{"element": "N", "count": 4, "mean_charge": -1.65, "in_the_perfect_crystal": -1.67}]}}}, "second_code": {"method": "Our DFT code repeated the stable states in r²SCAN as single points on VASP's structures and spins, with its own PAW files and its own energies of the elements. It then searched each for a lower electronic state, with the spin free and the atoms held. The structures, the band edges, any change in a larger supercell and any hydrogen-like estimate are taken from the first calculation, so those aren't checked.", "levels_above_valence_band": {"(0/−1)": {"VASP_eV": 0.79, "dft_eV": 0.79, "difference_as_percent_of_the_gap": -0.2}}, "formation_energy_from_the_elements_in_mid_gap": {"VASP_eV": 3.42, "dft_eV": 3.3, "difference_as_percent": -3.4}, "search_by_charge": {"0": "It found no state more than 0.05 eV lower.", "−1": "It found no state more than 0.05 eV lower."}}}, "HSE06": {"method": {"name": "HSE06 supercell at one k-point, with the atoms relaxed from where r²SCAN left them after a search in PBEsol, and corrected for its size, with r²SCAN's changes of energy in a larger supercell of 140 atoms", "program": "Our DFT code, after the semilocal runs in VASP 6.6.1, with our own scripts for the search, the relaxations and the size correction", "known_error": "As it's run here, 22 levels of single acceptors were 0.12 eV from measured ones on average, or 29% of their mean depth. It gave no value for 2 more, which may be the harder ones. The tests of the method as it's run here weren't blind: the calculation, and our rules for which values count, were refined after results on those cases had been seen, though nothing was fitted to them."}, "values": {"host_band_gap_eV": 3.21, "stable_charges": [0, -1], "further_charges_may_be_stable": true, "transition_levels": [{"charges": "0/-1", "above_valence_band_eV": 0.51, "below_conduction_band_eV": 2.71}], "capture_of_a_carrier": {"charge_before": 0, "captures": "electron", "zero_phonon_line_eV": 2.71, "relaxation_energy_eV": 0.37, "mean_phonon_energy_meV": 61, "huang_rhys_factor": 6.0, "classical_barrier_to_nonradiative_capture_eV": 3.74, "emission_peak_if_radiative_eV": 2.34, "emission_width_at_300_K_eV": 0.39}}}, "DD-RSH-CAM": {"method": {"name": "DD-RSH-CAM supercell at one k-point, with the atoms relaxed from where r²SCAN left them after a search in PBEsol, and corrected for its size, with r²SCAN's changes of energy in a larger supercell of 140 atoms", "program": "Our DFT code, after the semilocal runs in VASP 6.6.1, with our own scripts for the search, the relaxations and the size correction", "known_error": "As it's run here, 20 levels of single acceptors were 0.53 eV from measured ones on average, or 122% of their mean depth, and mostly too deep. We count that as a miss. It gave no value for 4 more, which may be the harder ones. The tests of the method as it's run here weren't blind: the calculation, and our rules for which values count, were refined after results on those cases had been seen, though nothing was fitted to them."}, "values": {"host_band_gap_eV": 3.63, "stable_charges": [1, 0, -1], "transition_levels": [{"charges": "+1/0", "above_valence_band_eV": 0.38, "below_conduction_band_eV": 3.25}, {"charges": "0/-1", "above_valence_band_eV": 0.91, "below_conduction_band_eV": 2.73}], "capture_of_a_carrier": {"charge_before": 0, "captures": "electron", "zero_phonon_line_eV": 2.73, "relaxation_energy_eV": 0.48, "mean_phonon_energy_meV": 59, "huang_rhys_factor": 8.1, "classical_barrier_to_nonradiative_capture_eV": 2.65, "emission_peak_if_radiative_eV": 2.25, "emission_width_at_300_K_eV": 0.44}}}}, "agreement": "The functionals r²SCAN, HSE06 and DD-RSH-CAM agree that this defect can turn negative (an acceptor level), but not on whether it can also turn positive (a donor level): in r²SCAN and HSE06 it is stable at a charge of 0 and −1; in DD-RSH-CAM at +1, 0 and −1. A level counts here however deep it is, and needn't dope the crystal. In HSE06 a state at a disputed charge isn't counted, so that difference may not be real. Further charges may be stable in HSE06. The one level that can be compared is (0/−1): r²SCAN, HSE06 and DD-RSH-CAM put it 25%, 16% and 25% of the way up their gaps, and differ by 9% of the gap. These results aren't independent: the hybrids start from r²SCAN's structures and spins, or from each other's, and try no other charge, and r²SCAN takes HSE06's band edges.", "formation_energy_from_the_elements_in_mid_gap": {"about": "The guest comes from its element at 0 K, and any atom that it replaces returns to its own, so no compound limits their chemical potentials. The Fermi level is in the middle of HSE06's gap, and each method has its own lowest charge there. The elements have r²SCAN's structures and magnetic orders in each method, but for weak moments and moves worth under 0.05 eV, and any change that r²SCAN found in a larger supercell is added in each. Unless it's noted otherwise, the r²SCAN and rev-vdW-DF2 values are VASP's, shifted by our DFT code's difference from it on single points in r²SCAN. The HSE06 value comes from the same code and supercells as its levels, with no dispersion forces. The rev-vdW-DF2 value comes from single points in VASP on r²SCAN's structures and spins, at each charge within 0.5 eV of the lowest in r²SCAN. HSE06's and rev-vdW-DF2's formation energies haven't been checked against measurements.", "r²SCAN": {"program": "VASP, shifted towards our DFT code", "charge": -1, "energy_eV": 3.3}, "HSE06": {"program": "our DFT code", "charge": -1, "energy_eV": 3.44, "by_charge_with_fermi_level_at_valence_band_top_eV": {"0": 4.54, "−1": 5.04}}, "rev-vdW-DF2": {"program": "VASP, shifted towards our DFT code", "charge": -1, "energy_eV": 3.23}, "agreement": {"on_the_sign": "they agree", "spread_eV": 0.21, "spread_as_percent_of_the_mean_size": 6}}, "explaining_quantities": {"about": "These are for the first supercell, and the charges that came out stable, except those whose energy is only an estimate. Each functional relaxes from the last one's structure, and stops once it's predicted to gain under 8 meV more (16 in r²SCAN, after its first step), so distances may be a few hundredths of an Å off its own minimum, or still the last one's. One k-point can split bonds that should be equal, by as much as 6% for a soft centre in a narrow gap, and so a splitting of that size doesn't show a real distortion. A guest's move off its site may be false too. Orbitals are Kohn–Sham ones at the supercell's one k-point, which misses the band edges, and count from that functional's own valence-band top with no correction for the cell's charge, so they aren't transition levels. The nearest atoms needn't all be bonded.", "host_band_edges_on_r²SCAN's_structure_with_the_mean_potentials_aligned": {"r²SCAN": {"valence_band_top_eV": 0.0, "conduction_band_bottom_eV": 2.33}, "HSE06": {"valence_band_top_eV": -0.56, "conduction_band_bottom_eV": 2.65}}, "host_static_permittivity_in_r²SCAN_principal_values": [9.6, 9.6, 10.6], "r²SCAN": {"moments_and_shares": "within VASP's atomic spheres", "nearest_atoms_of_the_replaced_atom_Å": {"N": [1.95, 1.95, 1.95, 1.95]}, "by_charge": {"0": {"nearest_atoms_Å": {"N": [2.16, 2.16, 2.17, 2.2]}, "guest_off_its_site_Å": 0.04, "largest_move_of_a_host_atom_Å": 0.24, "the_cell's_moment_μB": 1, "moment_on_the_guest_μB": 0.04, "highest_filled_orbital": {"eV": 0.0, "percent_on_the_guest": 7}, "lowest_empty_orbital": {"eV": 0.28, "percent_on_the_guest": 9}}, "-1": {"nearest_atoms_Å": {"N": [2.18, 2.18, 2.18, 2.18]}, "guest_off_its_site_Å": 0.04, "largest_move_of_a_host_atom_Å": 0.27, "the_cell's_moment_μB": 0, "highest_filled_orbital": {"eV": 0.34, "percent_on_the_guest": 9}, "lowest_empty_orbital": {"eV": 3.41, "percent_on_the_guest": 1}}}}, "HSE06": {"moments_and_shares": "Hirshfeld's and Voronoi's, in our DFT code", "nearest_atoms_of_the_replaced_atom_Å": {"N": [1.95, 1.95, 1.95, 1.95]}, "by_charge": {"+1": {"is_settled": false, "nearest_atoms_Å": {"N": [2.13, 2.15, 2.17, 2.2]}, "guest_off_its_site_Å": 0.04, "largest_move_of_a_host_atom_Å": 0.23, "the_cell's_moment_μB": 2, "moment_on_the_guest_μB": 0.13, "highest_filled_orbital": {"eV": -0.25, "percent_on_the_guest": 0}, "lowest_empty_orbital": {"eV": 0.44, "percent_on_the_guest": 8}}, "0": {"nearest_atoms_Å": {"N": [2.14, 2.14, 2.15, 2.22]}, "guest_off_its_site_Å": 0.05, "largest_move_of_a_host_atom_Å": 0.23, "the_cell's_moment_μB": 1, "moment_on_the_guest_μB": 0.07, "highest_filled_orbital": {"eV": -0.05, "percent_on_the_guest": 5}, "lowest_empty_orbital": {"eV": 0.94, "percent_on_the_guest": 8}}, "-1": {"nearest_atoms_Å": {"N": [2.15, 2.16, 2.16, 2.17]}, "guest_off_its_site_Å": 0.03, "largest_move_of_a_host_atom_Å": 0.24, "the_cell's_moment_μB": 0, "highest_filled_orbital": {"eV": 0.24, "percent_on_the_guest": 7}, "lowest_empty_orbital": {"eV": 4.3, "percent_on_the_guest": 1}}}}, "DD-RSH-CAM": {"moments_and_shares": "Hirshfeld's and Voronoi's, in our DFT code", "nearest_atoms_of_the_replaced_atom_Å": {"N": [1.95, 1.95, 1.95, 1.95]}, "by_charge": {"+1": {"nearest_atoms_Å": {"N": [2.11, 2.13, 2.22, 2.23]}, "guest_off_its_site_Å": 0.07, "largest_move_of_a_host_atom_Å": 0.25, "the_cell's_moment_μB": 2, "moment_on_the_guest_μB": 0.12, "highest_filled_orbital": {"eV": -0.24, "percent_on_the_guest": 5}, "lowest_empty_orbital": {"eV": 1.25, "percent_on_the_guest": 9}}, "0": {"nearest_atoms_Å": {"N": [2.14, 2.15, 2.15, 2.26]}, "guest_off_its_site_Å": 0.07, "largest_move_of_a_host_atom_Å": 0.25, "the_cell's_moment_μB": 1, "moment_on_the_guest_μB": 0.06, "highest_filled_orbital": {"eV": -0.01, "percent_on_the_guest": 6}, "lowest_empty_orbital": {"eV": 1.81, "percent_on_the_guest": 9}}, "-1": {"nearest_atoms_Å": {"N": [2.16, 2.16, 2.16, 2.18]}, "guest_off_its_site_Å": 0.02, "largest_move_of_a_host_atom_Å": 0.24, "the_cell's_moment_μB": 0, "highest_filled_orbital": {"eV": 0.24, "percent_on_the_guest": 7}, "lowest_empty_orbital": {"eV": 4.83, "percent_on_the_guest": 1}}}}}, "structure": {"host": {"relaxed_in": "r²SCAN", "relaxed_by": "our DFT code", "cell": {"a": 3.184, "c": 5.184}, "sites": [["Ga", "2b", "1/3", "2/3", 0], ["N", "2b", "1/3", "2/3", 0.3768]], "starting_structure": "a calculated one from the Materials Project"}, "defect_in_r²SCAN": {"supercell_vectors_Å": [[9.552, 0.0, 0.0], [4.776, 8.272, 0.0], [0.0, 0.0, 10.369]], "the_16_nearest_atoms_from_the_guest_by_charge_Å": {"0": [["N", -0.02, -0.02, 2.16], ["N", -0.03, 2.03, -0.76], ["N", 1.74, -1.04, -0.76], ["N", -1.79, -1.04, -0.76], ["Ga", 1.57, 2.76, -0.03], ["Ga", 3.18, -0.01, -0.03], ["Ga", -0.03, 1.83, 2.61], ["Ga", 1.58, -0.95, 2.61], ["Ga", -1.61, 2.77, -0.03], ["Ga", 1.59, -2.79, -0.03], ["Ga", -1.63, -0.94, 2.61], ["Ga", -3.22, 0.0, -0.02], ["Ga", -1.61, -2.8, -0.02], ["Ga", -0.03, 1.85, -2.66], ["Ga", 1.59, -0.96, -2.66], ["N", -0.02, -0.02, -3.25]], "-1": [["N", -0.01, 2.04, -0.76], ["N", 1.76, -1.03, -0.76], ["N", -1.77, -1.02, -0.76], ["N", -0.01, -0.01, 2.18], ["Ga", 1.58, 2.76, -0.04], ["Ga", 3.18, -0.02, -0.04], ["Ga", -0.01, 1.84, 2.6], ["Ga", 1.59, -0.94, 2.6], ["Ga", -1.6, 2.76, -0.04], ["Ga", 1.6, -2.77, -0.04], ["Ga", -1.61, -0.93, 2.6], ["Ga", -3.2, -0.02, -0.04], ["Ga", -1.62, -2.77, -0.04], ["Ga", -0.01, 1.85, -2.65], ["Ga", 1.6, -0.94, -2.65], ["Ga", -1.62, -0.94, -2.64]]}}}, "notes": {"on all the methods": ["Charges from +1 to −1 were calculated, in a supercell of 72 atoms whose images lie 9.6 Å apart. There, at one mean-value k-point, away from Γ, VASP relaxed 19 defect structures with PBEsol, and then, with r²SCAN, the best at each charge that the defect held. A relaxation stops, often at its first step in the second functional, once it is predicted to gain under 4 meV more in the first or 8 meV in the second (16 after its first step), and that gain is counted. One that runs out of steps may have up to 50 meV left. The size correction (after Kumagai and Oba) uses a static permittivity of 9.6 to 10.6 by axis. Of the structures in PBEsol, 8 began from random distortions, at charges of 0 and −1. Where PBEsol left other forms near the best there, the lowest few were relaxed in r²SCAN too. That stage found no clearly lower state that is counted.", "Only the nearest neighbours are listed, so longer bonds may be left out.", "Every value leaves out spin–orbit coupling, which in r²SCAN hardly changes the host's gap.", "The host was relaxed with its symmetry kept. On a coarser k-mesh that both codes took, VASP's gap with the supercell's PAW files differs from our DFT code's in HSE06 by −0.009 eV (−0.3%), and in DD-RSH-CAM by −0.003 eV (−0.1%).", "DD-RSH-CAM's share of exact exchange comes from the electronic permittivity in r²SCAN, and wasn't made self-consistent. Fitted to the screening in the random-phase approximation on r²SCAN's bands, its inverse range is 1.44 Å⁻¹.", "The search can still miss a lower structure. In 91 settled defects of a random sample, twelve further random starting structures at each charge that they held lowered the least energy at some Fermi level by over 0.1 eV in 11, in r²SCAN's first supercell. The median of those falls was 0.4 eV (17% of the gap), and the largest 1.9 eV. Counting unstable charges too, 27 of 424 states fell by over 0.1 eV. This record's values include no such further random structures.", "To scale any error here, 0.1 eV is 3.1% of this crystal's gap in HSE06. The tests and other runs of ours that the methods' notes cite mostly used earlier builds of the programs."], "on r²SCAN": ["Aligned by the mean electrostatic potential, HSE06's valence-band top lies 0.56 eV below r²SCAN's, and its conduction-band bottom 0.32 eV above r²SCAN's, whose gap is 2.33 eV with the supercell's settings. Unless it is said below, a deep level stays put while those edges move, so its depth changes by that edge's shift.", "With r²SCAN, VASP also relaxed the states that are stable or nearly so in a larger supercell, of 140 atoms whose images lie 12.2 Å apart, and corrected them likewise. That changed their energies by +0.09 eV at 0, +0.21 eV at 0 with the hole trapped and −0.14 eV at −1. The results include those changes, while the structures are the first cell's. Any other charge takes the change of the nearest one that was repeated without a trapped carrier. Counting from the valence-band top, the first cell alone gave (0/−1) at 1.02 eV. A still larger cell might move (0/−1) and the formation energy by up to as much again, either way.", "At a charge of −1, it has 4 N at 2.18 Å, where Ga had 4 N at 1.95 Å. At a charge of 0, with one unpaired electron and 44% of the atoms' spin on two N, it has 4 N at 2.16 to 2.20 Å, where Ga had 4 N at 1.95 Å.", "The following capture's numbers are only for information, and aren't settled, since its level may in truth be shallow. At a charge of 0 the defect can capture an electron from the conduction-band bottom, which frees 2.42 eV. The atoms then move, by 0.8 amu^½ Å in mass-weighted distance, and give 0.20 eV to phonons, so the emission peaks at 2.22 eV. That relaxation includes its change of −0.09 eV from the first supercell to the larger one in r²SCAN, since that cell changed the two charges' energies unequally. Of the first supercell's 0.29 eV, 0.15 eV is the correction for the cell's size, mostly for the ions' polarisation beyond it. The motion and its forces are only those within the cell. By the forces that set off that motion, the phonons' mean energy is 59 meV, and so the Huang–Rhys factor is 3.3. That makes the band 0.25 eV wide at half its height in the cold, and 0.28 eV at 300 K. The two states' parabolas cross 6.3 eV up, which is the classical barrier to capture without light. Any error in HSE06's gap passes into these energies.", "These numbers aren't settled, and are only for information. With the Fermi level at the valence-band top, the formation energy came out at 4.56 eV at a charge of +1.", "N₂ is taken as no richer than at 1000 K and 1 bar, and all else is at 0 K.", "The depth of the level (0/−1) is nearly all the valence-band top's move to HSE06's and the size correction, so it may in truth be shallow. HSE06 often makes so wide a gap too narrow, by a few tenths of an eV or, in the widest, by over 2 eV, so levels may lie further from one edge or both than is given, and one just inside the true gap may be missed. The edges' error also passes into the formation energies of charged states, and of those with a shallow or localised carrier.", "The chemical potentials rest on energies at 0 K in r²SCAN, by our DFT code, of the elements, the host and any competing phases, each relaxed within its symmetry and searched for lower magnetic states in small cells. Those phases were picked from lists of known and predicted crystals by earlier calculations and learned potentials' estimates, so one may have been missed. Unmeasured cells that seem to be only the host with a little of the guest weren't counted."], "on HSE06": ["Our DFT code then relaxed the perfect cell and four of the defect's structures in HSE06, on the same lattice. The perfect cell's atoms hardly moved. The valence-band top and the gap of 3.21 eV are HSE06's by our DFT code for the crystal's own cell, whose atoms were relaxed likewise, but on a k-mesh and with its symmetry kept. That hardly changed the gap.", "A carrier is widely spread in the hybrid. In so small a cell such a hole's exchange with itself and the size correction tend to make its level too deep, and it may really be shallow. The levels beside a charge of +1 aren't settled.", "A charge of +1 isn't counted, since its last carriers are probably the band's own, which only so small a cell holds near the defect.", "At each structure's end our DFT code searched for a lower electronic state, with the net spin free. The atoms were held in that search, so it can miss a state that is lower only once they have moved. For the states that count it found none more than 0.03 eV lower.", "With r²SCAN, VASP also relaxed the states that are stable or nearly so in a larger supercell, of 140 atoms whose images lie 12.2 Å apart, and corrected them likewise. That changed their energies by +0.09 eV at 0 and −0.14 eV at −1. HSE06 wasn't run in that cell, and its energies at those charges are given the same changes. A still larger cell might move a level by up to as much again, either way. Any other charge takes the change of the nearest one that was repeated without a trapped carrier. Where its own hole is spread and not trapped, that state takes the change of the one without it.", "As the Fermi level rises through the gap, the defect's charge seems to go from +1 to 0, then −1. (+1/0) isn't settled, and came out 0.02 eV above the valence-band top and 3.19 eV below the conduction-band bottom. (0/−1) lies 0.51 eV above the valence-band top and 2.71 eV below the conduction-band bottom.", "Counting from the valence-band top, the study from r²SCAN's energies, in the same gap, has (0/−1) at 0.79 eV.", "At a charge of −1, it has 4 N at 2.16 Å, where Ga had 4 N at 1.95 Å. At a charge of 0, with one unpaired electron and 43% of the atoms' spin on one N, it has 4 N at 2.14 to 2.22 Å, where Ga had 4 N at 1.95 Å. At a charge of +1, with two unpaired electrons and 57% of the atoms' spin on four N, it has 4 N at 2.13 to 2.20 Å, where Ga had 4 N at 1.95 Å.", "The defect's own relaxation in HSE06 gained 0.03 eV at +1, 0.02 eV at 0 and 0.01 eV at −1. At a charge of +1 a carrier has a wide orbital, which in so small a cell gains up to 0.16 eV too much by exchange with itself, so it may be bound that much less.", "At a charge of 0 the defect can capture an electron from the conduction-band bottom, which frees 2.71 eV. The atoms then move, by 1.1 amu^½ Å in mass-weighted distance, and give 0.37 eV to phonons, so the emission peaks at 2.34 eV. Of that relaxation, 0.16 eV is the correction for the cell's size, mostly for the ions' polarisation beyond it. The motion and its forces are only those within the cell. By the forces that set off that motion, the phonons' mean energy is 61 meV, and so the Huang–Rhys factor is 6.0. That makes the band 0.35 eV wide at half its height in the cold, and 0.39 eV at 300 K. The two states' parabolas cross 3.7 eV up, which is the classical barrier to capture without light. Any error in HSE06's gap passes into these energies. Stiff modes rule the phonons' mean energy, so the Huang–Rhys factor is a lower bound. This hybrid's light, as it's calculated here, wasn't checked against measurement.", "HSE06 often makes so wide a gap too narrow, by a few tenths of an eV or, in the widest, by over 2 eV, so levels may lie further from one edge or both than is given, and one just inside the true gap may be missed.", "The search can miss holes that are trapped on separate anions, and the hybrid was given a further start for them only where its notes say so, on one choice of atoms. So a state with several holes may lie lower than any here, by some tenths of an eV or more, which would move or add levels on the valence band's side."], "on DD-RSH-CAM": ["Our DFT code then relaxed the perfect cell and four of the defect's structures in DD-RSH-CAM, on the same lattice. The perfect cell's atoms hardly moved. The valence-band top and the gap of 3.63 eV are DD-RSH-CAM's by our DFT code for the crystal's own cell, whose atoms were relaxed likewise, but on a k-mesh and with its symmetry kept. That hardly changed the gap. DD-RSH-CAM's share of exact exchange falls from 100% at short range to 18% at long range, which is the inverse of the crystal's electronic permittivity, and is half way between at 0.3 Å.", "At each structure's end our DFT code searched for a lower electronic state, with the net spin free. The atoms were held in that search, so it can miss a state that is lower only once they have moved. For the states that count it found none more than 0.03 eV lower.", "With r²SCAN, VASP also relaxed the states that are stable or nearly so in a larger supercell, of 140 atoms whose images lie 12.2 Å apart, and corrected them likewise. That changed their energies by +0.09 eV at 0 and −0.14 eV at −1. DD-RSH-CAM wasn't run in that cell, and its energies at those charges are given the same changes. A still larger cell might move a level by up to as much again, either way. Any other charge takes the change of the nearest one that was repeated without a trapped carrier. Where its own hole is spread and not trapped, that state takes the change of the one without it.", "As the Fermi level rises through the gap, the defect's charge goes from +1 to 0, then −1. (+1/0) lies 0.38 eV above the valence-band top and 3.25 eV below the conduction-band bottom. (0/−1) lies 0.91 eV above the valence-band top and 2.73 eV below the conduction-band bottom.", "Counting from the valence-band top, the study from r²SCAN's energies, in HSE06's gap of 3.2 eV, has (0/−1) at 0.79 eV. That puts (0/−1) 2.42 eV below HSE06's conduction-band bottom.", "At a charge of −1, it has 4 N at 2.16 Å, where Ga had 4 N at 1.95 Å. At a charge of 0, with one unpaired electron and 53% of the atoms' spin on one N, it has 4 N at 2.14 to 2.26 Å, where Ga had 4 N at 1.95 Å. At a charge of +1, with two unpaired electrons and 53% of the atoms' spin on two N, it has 4 N at 2.11 to 2.23 Å, where Ga had 4 N at 1.95 Å.", "The defect's own relaxation in DD-RSH-CAM gained 0.10 eV at +1, 0.03 eV at 0 and 0.01 eV at −1.", "At a charge of 0 the defect can capture an electron from the conduction-band bottom, which frees 2.73 eV. The atoms then move, by 1.3 amu^½ Å in mass-weighted distance, and give 0.48 eV to phonons, so the emission peaks at 2.25 eV. Of that relaxation, 0.16 eV is the correction for the cell's size, mostly for the ions' polarisation beyond it. The motion and its forces are only those within the cell. By the forces that set off that motion, the phonons' mean energy is 59 meV, and so the Huang–Rhys factor is 8.1. That makes the band 0.39 eV wide at half its height in the cold, and 0.44 eV at 300 K. The two states' parabolas cross 2.7 eV up, which is the classical barrier to capture without light. Any error in DD-RSH-CAM's gap passes into these energies. Stiff modes rule the phonons' mean energy, so the Huang–Rhys factor is a lower bound. This hybrid's light, as it's calculated here, wasn't checked against measurement.", "The search can miss holes that are trapped on separate anions, and the hybrid was given a further start for them only where its notes say so, on one choice of atoms. So a state with several holes may lie lower than any here, by some tenths of an eV or more, which would move or add levels on the valence band's side."]}, "run_times": ["HSE06 single point, with a search for lower states, in our DFT code (72 atoms): 183 s on 8 vCPUs (AMD EPYC).", "HSE06 relaxation, with a search for lower states, in our DFT code, 5 runs (72 atoms): 93 to 525 s each on 8 vCPUs (AMD EPYC).", "HSE06 band edges of the host in our DFT code (4 atoms): 6 s on 16 vCPUs (AMD EPYC).", "HSE06 relaxation of the host's own cell in our DFT code (4 atoms): 14 s on 8 vCPUs (Intel Xeon).", "HSE06 band edges of the host in our DFT code (4 atoms): 13 s on 8 vCPUs (AMD EPYC).", "DD-RSH-CAM single point, with a search for lower states, in our DFT code (72 atoms): 326 s on 8 vCPUs (AMD EPYC).", "DD-RSH-CAM relaxation, with a search for lower states, in our DFT code, 5 runs (72 atoms): 157 to 1,215 s each on 8 vCPUs (AMD EPYC).", "DD-RSH-CAM band edges of the host in our DFT code (4 atoms): 7 s on 16 vCPUs (AMD EPYC).", "DD-RSH-CAM relaxation of the host's own cell in our DFT code (4 atoms): 15 s on 8 vCPUs (AMD EPYC).", "DD-RSH-CAM band edges of the host in our DFT code (4 atoms): 21 s on 8 vCPUs (Intel Xeon).", "HSE06 single point, with a search for lower states, in our DFT code (72 atoms): 15 s on one H200.", "DD-RSH-CAM single point, with a search for lower states, in our DFT code (72 atoms): 18 s on one H100.", "HSE06 single point of a reference in our DFT code, 2 runs (2 to 4 atoms): 33 to 38 s each on 8 vCPUs (AMD EPYC).", "r²SCAN single point, with a search for lower states, in our DFT code, 3 runs (72 atoms): 29 to 39 s each on 8 vCPUs (AMD EPYC).", "r²SCAN single point of a reference in our DFT code, 2 runs (2 to 4 atoms): 4 s each on 8 vCPUs (AMD EPYC)."]}